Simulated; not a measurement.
{"formula": "Au2Zn2Sn", "space_group": "P4/mbm", "property": "orbital make-up of the electronic states", "method": {"name": "r²SCAN, with Löwdin's projections of the states", "program": "our DFT code", "known_error": "In our tests on 61 crystals, our DFT code and VASP agreed within 0.05 eV on a centre and 1 point on a share nine times in ten, but another choice of orbitals often changes a share by 10 to 60% of itself, and typically moves a centre by 0.1 eV, or by 0.3 for an early metal's d and 0.7 for a metal's p."}, "notes": ["Our DFT code projects the states on free atoms' orbitals, made orthogonal by Löwdin's method, and our own script averages over energy, so counts and shares are approximate.", "A shell's centre is the mean energy of the middle 80% of its filled states, over all its element's atoms, and its marks are the means around their 10% and 90% points. Its count includes its share of the bonds, so a formally empty shell has one too.", "In our tests against measurement (in arXiv:1505.05245 and arXiv:2007.11150), r²SCAN put the d states of Zn and Cd 1.6 to 3.2 eV too high.", "Energies are from the Fermi level, and states are counted down to −12 eV, or −17 for Zn 3d, Sn 5s and Sn 5p. A shell may have gaps between its marks, so its centre is a mean and needn't be a level. Weight in a distant band can pull a mark far out, and the centre too.", "Densities of states are of both spins, and are converged to about 5%, except beside narrow peaks and in dips. Those at the Fermi level are averaged over about 0.1 eV, so beside a steep edge they take in its tail.", "These states are calculated without spin–orbit coupling, which would split Au 5d and Sn 5p."], "caution": "Some of these results are doubtful; see the notes after them.", "structure": {"cell": {"a": 7.878, "c": 2.916}, "sites": [["Au", "4g", 0.1699, 0.6699, 0], ["Zn", "4h", 0.3745, 0.8745, 0.5], ["Sn", "2a", 0, 0, 0]], "relaxed_in": "r²SCAN", "starting_structure": "a calculated one from the Alexandria database"}, "values": {"filled_shells": {"Au 5d": {"electrons_per_atom": 9.7, "centre_eV": -5.12, "lower_mark_eV": -6.8, "upper_mark_eV": -3.8}, "Zn 3d": {"electrons_per_atom": 10.0, "centre_eV": -7.78, "lower_mark_eV": -8.2, "upper_mark_eV": -6.9}, "Sn 5s": {"electrons_per_atom": 1.7, "centre_eV": -7.17, "lower_mark_eV": -10.3, "upper_mark_eV": -2.2}, "Sn 5p": {"electrons_per_atom": 2.8, "centre_eV": -3.84, "lower_mark_eV": -8.2, "upper_mark_eV": -0.6}}, "states_at_the_fermi_level_per_eV_per_atom": 0.35, "mean_states_per_eV_per_atom_in_ranges_from_the_fermi_level": {"−1.5 to 0 eV": 0.32, "−0.3 to 0 eV": 0.37, "0 to 0.3 eV": 0.3, "0 to 1.5 eV": 0.31}, "shares_at_the_fermi_level_percent": {"Sn 5p": 29, "Au 5d": 9, "Sn 5s": 4, "Zn 3d": 1, "the rest": 57}, "states_at_the_fermi_level_per_eV_per_atom_of_its_element": {"Au 5d": 0.079, "Zn 3d": 0.007, "Sn 5s": 0.068, "Sn 5p": 0.51}}, "ground_state": {"method": "r²SCAN", "program": "our DFT code", "energy_above_hull_meV_per_atom": 81, "magnetic_order": "none"}, "notes_on_the_results": {"notes": ["Within 1.5 eV of the Fermi level the density of states, per eV and atom and averaged over about 0.1 eV, is highest (0.39) at −0.10 eV. Within 1.5 eV of the Fermi level it is lowest (0.26) at −0.60 eV.", "The rest of the states lies in shells that aren't named, such as most elements' outer s, or in no orbital, as between the atoms. At the Fermi level it is so large that the named shells are a poor description. Most metals' empty p shells aren't projected on, so their neighbours' counts and shares take in part of that weight."]}, "run_times": {"this_property": ["Our DFT code, r²SCAN single point with density of states (10 atoms, 300 k-points, 1,782-point k-mesh for the density of states): 24 s on 16 vCPUs (Intel Xeon)."]}}